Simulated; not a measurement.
{"formula": "C4H4ClCuN2S", "space_group": "P-1", "property": "orbital make-up of the electronic states", "method": {"name": "r²SCAN+rVV10, with Löwdin's projections of the states", "program": "our DFT code", "known_error": "In our tests on 61 crystals, our DFT code and VASP agreed within 0.05 eV on a centre and 1 point on a share nine times in ten, but another choice of orbitals often changes a share by 10 to 60% of itself, and typically moves a centre by 0.1 eV, or by 0.3 for an early metal's d and 0.7 for a metal's p."}, "notes": ["Our DFT code projects the states on free atoms' orbitals, made orthogonal by Löwdin's method, and our own script averages over energy, so counts and shares are approximate.", "A shell's centre is the mean energy of the middle 80% of its filled states, over all its element's atoms, and its marks are the means around their 10% and 90% points. Its count includes its share of the bonds, so a formally empty shell has one too.", "Energies are from the valence-band top, and states are counted down to −12 eV. A shell may have gaps between its marks, so its centre is a mean and needn't be a level. Weight in a distant band can pull a mark far out, and the centre too.", "The shares of the highest filled and the lowest empty state are means over any states that are degenerate with them. Those within 0.3 eV can differ, since a flatter band nearby can outweigh that state.", "The rest of the states lies in shells that aren't named, such as most elements' outer s, or in no orbital, as between the atoms. Most metals' empty p shells aren't projected on, so their neighbours' counts and shares take in part of that weight.", "The remaining notes are on the crystal's structure and ground state.", "r²SCAN binds monovalent Cu in halides too weakly against divalent Cu and the metal, by 0.3 to 0.5 eV for each Cu atom in our tests against measurement. So it makes the real CuCl, CuBr and CuI unstable, and halides with less Cu too stable.", "r²SCAN+rVV10 puts Cu's and Ag's filled d levels too high, so such a compound's gap is typically 0.6 to 1.1 eV too narrow, and can close."], "caution": "Some of these results are doubtful; see the notes after them.", "values": {"filled_shells": {"Cu 3d": {"electrons_per_atom": 9.7, "centre_eV": -1.15, "lower_mark_eV": -3.3, "upper_mark_eV": -0.3}, "C 2p": {"electrons_per_atom": 2.3, "centre_eV": -6.62, "lower_mark_eV": -9.9, "upper_mark_eV": -3.2}, "N 2p": {"electrons_per_atom": 3.1, "centre_eV": -6.58, "lower_mark_eV": -10.2, "upper_mark_eV": -3.0}, "H 1s": {"electrons_per_atom": 0.6, "centre_eV": -7.63, "lower_mark_eV": -10.4, "upper_mark_eV": -5.0}, "S 3p": {"electrons_per_atom": 4.4, "centre_eV": -3.48, "lower_mark_eV": -6.9, "upper_mark_eV": -0.6}, "Cl 3p": {"electrons_per_atom": 5.7, "centre_eV": -2.86, "lower_mark_eV": -3.9, "upper_mark_eV": -1.2}}, "shares_within_0.3_eV_of_the_valence_band_top_percent": {"Cu 3d": 62, "S 3p": 16, "Cl 3p": 8, "N 2p": 5, "C 2p": 4, "the rest": 5}, "shares_within_0.3_eV_of_the_conduction_band_bottom_percent": {"C 2p": 61, "N 2p": 29, "S 3p": 2, "Cu 3d": 2, "the rest": 4}, "shares_of_the_highest_filled_state_percent": {"Cu 3d": 62, "S 3p": 19, "Cl 3p": 7, "N 2p": 5, "C 2p": 3, "the rest": 4}, "shares_of_the_lowest_empty_state_percent": {"C 2p": 63, "N 2p": 29, "Cu 3d": 2, "S 3p": 2, "the rest": 5}}, "structure": {"cell": {"a": 7.234, "b": 7.334, "c": 12.867, "alpha": 84.63, "beta": 83.88, "gamma": 63.87}, "sites": [["Cu", "2i", 0.0514, 0.1835, 0.2546], ["Cu", "2i", 0.1659, 0.0036, 0.8425], ["C", "2i", 0.1046, 0.3911, 0.6842], ["C", "2i", 0.1567, 0.6198, 0.561], ["C", "2i", 0.2634, 0.4708, 0.4896], ["C", "2i", 0.2877, 0.2776, 0.5199], ["C", "2i", 0.2912, 0.9158, 0.0615], ["C", "2i", 0.3315, 0.4025, 0.9804], ["C", "2i", 0.4165, 0.3726, 0.8793], ["C", "2i", 0.4495, 0.2735, 0.0586], ["N", "2i", 0.0796, 0.5832, 0.6557], ["N", "2i", 0.2073, 0.2436, 0.6144], ["N", "2i", 0.3636, 0.8795, 0.9606], ["N", "2i", 0.3985, 0.7848, 0.1389], ["H", "2i", 0.1306, 0.7758, 0.5418], ["H", "2i", 0.2368, 0.0955, 0.6397], ["H", "2i", 0.18, 0.5225, 0.9989], ["H", "2i", 0.3243, 0.5053, 0.414], ["H", "2i", 0.3385, 0.8166, 0.2159], ["H", "2i", 0.3635, 0.1492, 0.4706], ["H", "2i", 0.347, 0.4702, 0.8121], ["H", "2i", 0.3956, 0.2945, 0.1407], ["S", "2i", 0.0136, 0.3363, 0.8041], ["S", "2i", 0.0678, 0.1279, 0.0912], ["Cl", "2i", 0.2523, 0.9214, 0.3641], ["Cl", "2i", 0.3723, 0.8024, 0.7062]], "relaxed_in": "r²SCAN+rVV10", "starting_structure": "a measured one from the Crystallography Open Database"}, "ground_state": {"method": "r²SCAN+rVV10", "program": "our DFT code", "energy_above_hull_meV_per_atom": 239, "magnetic_order": "none"}, "notes_on_the_results": {"notes": ["What a shell has below the lowest energy that is counted, as in the 2s bands of N, O and F, is left out, so its count can be short. That limit may run through a band here, so the marks and centres of N 2p and H 1s may depend on it.", "The remaining notes are on the crystal's structure and ground state.", "Its volume ends 5% smaller than in the measured structure from which it began. The calculation leaves out thermal and zero-point expansion."]}, "run_times": {"this_property": ["Our DFT code, r²SCAN+rVV10 single point with density of states (52 atoms, 48 k-points, 405-point k-mesh for the density of states): 3.1 min on 16 vCPUs (AMD EPYC)."]}}